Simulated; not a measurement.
{"formula": "MgCuSn", "space_group": "F-43m", "property": "phonon-limited electrical resistivity", "method": {"name": "Harmonic phonons and their coupling to the electrons by linear response in r²SCAN, without spin–orbit coupling, and then the Boltzmann equation, whose result our own script scales to the converged plasma energy", "program": "our DFT code", "known_error": "In our tests it gave 0.35 to 1.6 times the measured resistivities of 37 compounds, and typically 0.85 times."}, "notes": ["The mesh of phonons stands for a supercell 13 Å wide. The electrons' smearing of 0.4 eV, with which the phonons were calculated, can hide a weak charge-density wave. For the sums over the Fermi surface, the phonons and their coupling were interpolated onto a much denser mesh.", "The wire is a square one along an edge of the cubic cell, whose walls scatter every electron diffusely. Wires in other directions may differ: in our two tests on cubic metals, they gave up to 7% more in NiAl, and about twice as much in ReO₃.", "In our tests on 20 superconductors, λ in r²SCAN was typically 1.5 times the value inferred from experiment."], "caution": "The crystal's structure or ground state is in some doubt; see the notes after the results.", "structure": {"cell": {"a": 6.178}, "sites": [["Mg", "4a", 0, 0, 0], ["Cu", "4c", 0.25, 0.25, 0.25], ["Sn", "4b", 0.5, 0.5, 0.5]], "relaxed_in": "r²SCAN", "starting_structure": "a calculated one from the Materials Project"}, "values": {"resistivity_300K_microohm_cm": 5.8, "resistivity_rise_300K_percent_per_K": 0.36, "resistivity_77K_microohm_cm": 0.92, "resistivity_of_8nm_wire_along_best_of_three_axes_300K_microohm_cm": 18, "current_weighted_mean_free_path_300K_nm": 19, "drude_lifetime_300K_fs": 17, "electronic_thermal_conductivity_by_wiedemann_franz_300K_W_per_m_K": 130, "plasma_energy_eV": 7.1, "root_mean_square_fermi_speed_1e6_m_per_s": 1.08, "states_of_both_spins_at_fermi_level_per_eV_per_atom": 0.33, "electron_phonon_coupling_lambda": 0.28, "transport_electron_phonon_coupling": 0.26, "phonon_energy_below_which_half_of_the_transport_coupling_lies_meV": 17, "phonon_energy_below_which_half_of_the_resistivity_at_77K_lies_meV": 14}, "ground_state": {"method": "r²SCAN", "program": "our DFT code", "energy_above_hull_meV_per_atom": 0, "magnetic_order": "none"}, "repeats": [{"of": "the Boltzmann equation for a metal", "report": ["Resistivity: VASP repeated it on the same r²SCAN crystal, by moving atoms in a supercell of 81 atoms, 13.1 Å wide, and worked out the matrix elements between 600 points of the Fermi surface. From those, our own solver of the Boltzmann equation gives 5.60 μΩ cm. By Ziman's formula it rises by 0.363% per K, and falls to 0.86 μΩ cm at 77 K. VASP's bands give a plasma energy of 7.15 eV, and so a lifetime of 17.1 fs. Scaled to that resistivity, our DFT code's mean free path would be 20.0 nm. The wire wasn't repeated.", "VASP took the crystal as our DFT code had relaxed it, so that structure is unchecked. The mean free path is our DFT code's own, scaled by the ratio of the two codes' resistivities. VASP's values come from a supercell of 81 atoms, 13.1 Å wide, with phonons that are interpolated plainly. The repeat's resistivity is from our own solver of the Boltzmann equation, on VASP's matrix elements."], "run_times": {"this_calculation": ["Our DFT code, r²SCAN DFPT electron–phonon coupling with its ground state and Boltzmann resistivity (3 atoms, 9×9×9 k-mesh, 3×3×3 q-mesh, 22×22×22 fine k- and q-mesh): 2.9 min on 16 vCPUs (AMD EPYC)."]}}], "notes_on_the_results": {"notes": ["In μΩ cm, the resistivity is 1207 times the transport coupling, λ_tr, over the square of the plasma energy in eV, times 0.96 for how fully 300 K excites the phonons, and times 1.00 for the rest: the current favours the states that scatter least, and the bands change within kT of the Fermi level. The rise with temperature and the value at 77 K are by Ziman's formula, which at 77 K lay 10 to 80% above the full Boltzmann equation in our tests.", "The mean free path isn't scaled to the converged plasma energy, and its convergence with the mesh for the Fermi surface wasn't checked. With an eighth of the points on the mesh for the Fermi surface, the resistivity comes out 2% lower, and the wire's differs by under 1%. The full mesh's density of states is within 3% of the converged one. The phonons' own mesh wasn't refined. The phonons were calculated directly at none of the wavevectors that would double the primitive cell, so an instability there could be missed.", "The remaining notes are on the crystal's structure and ground state.", "Learned potentials relaxed some other structures of this formula and put them higher, and DFT didn't calculate them, so one may still be lower."]}, "run_times": {"this_property": ["Our DFT code, r²SCAN single point (3 atoms, 6×6×6 k-mesh): 4 s on 4 vCPUs (AMD EPYC).", "Our DFT code, r²SCAN relaxation, 2 runs (3 atoms): 5 s (9×9×9 k-mesh, 3 steps) and 8 s (15×15×15 k-mesh, 2 steps) on 4 vCPUs (AMD EPYC).", "Our DFT code, r²SCAN DFPT electron–phonon coupling with its ground state, Boltzmann resistivity and Eliashberg equations (3 atoms, 9×9×9 k-mesh, 3×3×3 q-mesh, 22×22×22 fine k- and q-mesh): 3.3 min on 16 vCPUs (AMD EPYC).", "Together these used 54 vCPU-minutes."]}}